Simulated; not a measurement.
{"material": "amorphous SiO₂/largely crystalline HfO₂ with an oxide layer of 50% Mo and 50% Ta", "family": "dipole layers between amorphous silica and largely crystalline hafnia", "design": {"dopant": "Mo", "codopant": "Ta", "share": 50}, "added_cations_1e14_per_cm2": {"Mo": 3.63, "Ta": 3.63}, "method": "Learned potentials made this structure. NEP89 quenched the two films, and PET-MAD relaxed them, and then, with every mass set to 25 u, melted the middle of the stack at 5000 K, held it at 3200 K for 4.5 ps, cooled it to 1400 K in 9 ps and then to 100 K, and relaxed it. r²SCAN at 500 eV (PAW, Γ point, dipole correction) then relaxed it for up to 12 steps, towards 0.12 eV/Å. Atoms tagged 0 stayed where the potentials put them, and those tagged 2 moved as one body. The undoped stacks' and crystalline oxides' values were calculated beforehand in the DFT code, with the same PAW files. A threshold shift is the vacuum step of a blank, which is the same stack with a layer of HfO₂, less this stack's.", "check_against_measurements": "This method missed its check: for six elements, differences between mean shifts were 0.32 V off, where 0.25 was allowed and predicting no change gives 0.44. That supports a large change's direction, and not its size. The other quantities are unchecked. No measured shift was compared for Mo.", "limits": "There is no silicon channel, gate metal or fixed charge, and the layer was put at the interface by hand. The potentials have no explicit long-range electrostatics. PET-MAD's energies favour large dipoles more than r²SCAN's do, so it probably exaggerates differences between layers. The slab's free faces can set its gap. The melt's height is fixed by an assumed volume for each oxide, which the added thickness mostly repeats.", "note": "This is one small glass. Its step scatters from glass to glass by 0.6 to 1.2 V, depending on the layer, so only the mean of many is a prediction. A state's shares are as the DFT code divides it among the atoms, and another division would give other shares.", "zero_of_the_shifts": "The blank only adds HfO₂ to HfO₂, which should shift nothing, yet its vacuum step lies 0.26 ± 0.05 V from that of the stack with no layer, for an unknown cause. So the zero of these shifts is unsure by about that much, and those from the blank were mostly more negative than the measured ones.", "threshold_shift_of_all_cells_V": {"mean": -0.344, "standard_error": 0.074, "cells": 125, "mean_from_the_stack_with_no_layer": -0.078}, "r2SCAN": {"vacuum_step_hafnia_less_silica_eV": 0.141, "slab_gap_eV": 1.239, "highest_filled_state_shares": {"O": 0.96, "Si": 0.0, "Hf": 0.04, "Mo": 0.0, "Ta": 0.0}, "lowest_empty_state_shares": {"O": 0.37, "Si": 0.02, "Hf": 0.0, "Mo": 0.59, "Ta": 0.01}, "threshold_shift_V": -1.48, "largest_force_left_eV_per_angstrom": 0.115, "dopants": {"Mo": {"effective_coordination_number": 4.16, "oxygen_bond_angstrom": 1.805, "share_of_its_oxygens_on_Si": 0.37, "share_of_its_oxygens_on_Hf": 0.37}, "Ta": {"effective_coordination_number": 4.83, "oxygen_bond_angstrom": 1.923, "share_of_its_oxygens_on_Si": 0.21, "share_of_its_oxygens_on_Hf": 0.68}}, "Si_O_Si_bridges": 41, "oxygens_on_one_Si": 14, "O_O_bonds": 0}, "structure_from_the_learned_potentials": {"cell_angstrom": [10.5, 10.5, 31.0], "elements": "O Si O O O O Si O O O Si O O O Si O O Si O Si O Si O O O Si O Si Si O Si Si O O O O Si O O O O O Si O O O O O Si Si Si Si O O O O O O O O Si O O Si Si Si O O Si O Si O Hf O O O Hf Hf Hf O O O Hf Hf O O O Hf Hf O O Hf O O O O Hf O O Hf Hf Hf O O O O O O Hf O Hf O O O O O Hf O Hf Hf O Hf O Hf O O O O O O Hf O Hf O O O O O Hf Hf O O O O O Mo O O Mo Mo O O O O O O O Ta O O O Ta Mo Ta Ta O O O O O O O O O", "tags": "101011110110010110111010100010111101110000100001001010100100000101101100222222211122122112121111122112221122211121212121212121212211221212111211111111111111111111111111111111", "positions_angstrom": [[8.163, 4.966, 17.301], [9.276, 6.598, 9.121], [1.922, 10.431, 11.253], [2.996, 5.014, 5.404], [9.055, 2.716, 10.407], [10.408, 8.686, 10.974], [9.858, 6.921, 14.734], [9.851, 0.008, 12.55], [1.563, 6.036, 7.134], [9.036, 6.405, 10.721], [0.308, 10.232, 11.187], [9.256, 2.443, 7.688], [2.486, 1.594, 9.128], [5.566, 6.078, 18.042], [8.118, 1.306, 7.577], [7.655, 0.356, 11.267], [3.954, 5.042, 12.22], [5.619, 5.34, 8.675], [4.22, 1.082, 11.164], [3.064, 0.467, 10.19], [8.106, 1.876, 13.76], [3.418, 9.474, 7.658], [3.01, 6.616, 14.14], [8.483, 7.932, 8.602], [1.831, 4.251, 13.46], [4.455, 5.193, 6.106], [5.246, 6.572, 5.744], [1.819, 4.564, 6.471], [3.196, 5.068, 13.647], [4.248, 5.209, 7.764], [4.104, 0.925, 12.789], [0.143, 2.461, 10.14], [0.382, 2.173, 13.982], [9.452, 2.932, 16.219], [0.328, 7.123, 9.067], [1.835, 9.102, 14.148], [8.263, 10.018, 12.477], [1.046, 2.716, 11.458], [0.644, 3.569, 8.975], [4.739, 2.2, 7.821], [10.146, 8.079, 6.693], [4.772, 8.794, 7.082], [9.538, 7.553, 11.765], [6.522, 4.073, 8.155], [7.016, 1.912, 6.543], [3.622, 9.763, 9.26], [6.17, 6.789, 8.202], [6.832, 2.764, 11.491], [5.922, 2.996, 7.064], [5.887, 7.631, 6.829], [7.708, 1.79, 10.491], [8.675, 8.676, 7.177], [2.814, 1.784, 13.237], [8.685, 10.321, 7.225], [10.486, 0.794, 9.983], [0.257, 4.085, 6.368], [2.465, 3.141, 6.992], [8.17, 8.381, 12.188], [2.119, 8.528, 7.511], [7.323, 1.287, 8.992], [10.026, 3.853, 7.821], [3.101, 0.407, 6.925], [5.366, 3.873, 5.804], [5.329, 5.802, 11.845], [0.922, 7.451, 7.574], [8.768, 4.408, 15.941], [5.288, 7.303, 12.53], [9.201, 5.213, 8.222], [1.527, 2.732, 13.003], [5.487, 5.502, 10.265], [3.167, 1.871, 7.672], [7.318, 8.254, 6.339], [9.663, 2.451, 24.067], [8.308, 9.455, 25.527], [3.057, 5.951, 25.537], [8.307, 5.95, 25.529], [9.675, 5.95, 24.06], [7.006, 4.198, 25.166], [9.675, 9.452, 24.058], [10.365, 10.498, 15.75], [9.479, 2.645, 21.832], [6.878, 8.32, 20.795], [1.761, 7.7, 25.167], [7.012, 7.701, 25.158], [1.602, 3.745, 20.779], [8.249, 0.715, 23.577], [5.858, 2.453, 25.595], [7.58, 0.659, 18.266], [3.402, 7.678, 21.128], [2.999, 4.193, 23.586], [9.883, 5.373, 15.256], [1.753, 0.703, 25.174], [9.304, 4.239, 19.742], [4.201, 9.484, 21.941], [4.12, 4.101, 19.472], [1.851, 8.962, 20.874], [6.577, 7.848, 14.109], [0.605, 2.451, 25.596], [5.528, 4.198, 23.782], [6.073, 4.174, 19.081], [0.136, 2.585, 20.036], [4.423, 5.951, 24.064], [0.279, 4.198, 23.784], [5.867, 5.956, 25.587], [5.545, 3.795, 16.925], [3.94, 2.34, 21.867], [3.012, 7.703, 23.583], [5.527, 0.705, 23.782], [4.411, 2.452, 24.074], [6.449, 3.71, 20.97], [3.076, 0.549, 21.354], [4.37, 6.002, 21.97], [5.868, 9.45, 25.588], [6.607, 5.16, 12.623], [5.538, 7.703, 23.77], [1.104, 0.898, 20.749], [7.006, 0.704, 25.166], [3.625, 0.426, 19.44], [4.422, 9.453, 24.066], [0.132, 9.665, 20.163], [3.049, 2.454, 25.555], [2.004, 4.835, 18.73], [8.25, 4.192, 23.578], [8.252, 4.17, 21.488], [0.616, 5.954, 25.591], [2.469, 6.08, 20.308], [3.057, 9.454, 25.538], [9.303, 0.656, 19.293], [0.279, 0.705, 23.783], [2.998, 0.715, 23.588], [3.414, 4.264, 21.39], [5.676, 6.486, 15.36], [1.754, 4.198, 25.173], [8.3, 2.453, 25.546], [9.619, 7.741, 20.005], [0.29, 7.702, 23.774], [0.547, 9.22, 18.171], [8.263, 7.703, 23.573], [4.123, 9.86, 17.958], [9.158, 6.057, 18.678], [9.464, 9.35, 21.886], [0.615, 9.448, 25.59], [9.146, 4.155, 12.628], [9.144, 5.988, 21.976], [4.151, 9.804, 13.038], [4.779, 5.234, 16.339], [3.173, 5.404, 17.076], [4.132, 4.378, 14.772], [1.349, 9.202, 16.593], [7.635, 3.618, 13.032], [10.236, 7.003, 13.118], [0.316, 7.802, 15.692], [6.833, 2.321, 18.692], [7.91, 7.655, 17.995], [1.056, 3.139, 18.378], [5.056, 0.754, 16.68], [4.418, 8.151, 19.369], [9.546, 1.464, 15.069], [7.758, 0.781, 16.201], [7.557, 4.154, 14.847], [2.407, 7.851, 11.734], [6.102, 0.426, 15.213], [3.029, 8.274, 13.226], [8.477, 7.75, 21.526], [6.365, 7.584, 19.0], [6.224, 9.624, 18.402], [0.51, 5.964, 18.172], [2.343, 0.169, 16.7], [7.294, 5.971, 19.906], [8.31, 7.377, 14.809], [5.587, 9.125, 15.321], [2.85, 8.309, 17.017], [5.312, 1.43, 13.77], [7.359, 9.91, 13.819]]}, "structure_after_r2SCAN": {"cell_angstrom": [10.5, 10.5, 31.0], "elements": "O Si O O O O Si O O O Si O O O Si O O Si O Si O Si O O O Si O Si Si O Si Si O O O O Si O O O O O Si O O O O O Si Si Si Si O O O O O O O O Si O O Si Si Si O O Si O Si O Hf O O O Hf Hf Hf O O O Hf Hf O O O Hf Hf O O Hf O O O O Hf O O Hf Hf Hf O O O O O O Hf O Hf O O O O O Hf O Hf Hf O Hf O Hf O O O O O O Hf O Hf O O O O O Hf Hf O O O O O Mo O O Mo Mo O O O O O O O Ta O O O Ta Mo Ta Ta O O O O O O O O O", "tags": "101011110110010110111010100010111101110000100001001010100100000101101100222222211122122112121111122112221122211121212121212121212211221212111211111111111111111111111111111111", "positions_angstrom": [[8.103, 5.138, 17.189], [9.276, 6.598, 9.121], [1.926, 10.442, 11.235], [2.996, 5.014, 5.404], [9.069, 2.703, 10.392], [10.422, 8.696, 10.933], [9.85, 6.967, 14.674], [9.861, 0.032, 12.495], [1.563, 6.036, 7.134], [9.023, 6.42, 10.71], [0.317, 10.24, 11.153], [9.256, 2.443, 7.688], [2.486, 1.594, 9.128], [5.427, 6.244, 17.903], [8.118, 1.306, 7.577], [7.639, 0.393, 11.267], [3.954, 5.076, 12.173], [5.619, 5.34, 8.675], [4.221, 1.113, 11.137], [3.07, 0.473, 10.186], [8.125, 1.936, 13.694], [3.418, 9.474, 7.658], [2.958, 6.644, 14.058], [8.483, 7.932, 8.602], [1.819, 4.282, 13.382], [4.455, 5.193, 6.106], [5.246, 6.572, 5.744], [1.819, 4.564, 6.471], [3.182, 5.093, 13.593], [4.248, 5.209, 7.764], [4.112, 0.96, 12.763], [0.152, 2.446, 10.127], [0.357, 2.24, 13.957], [9.413, 3.027, 16.206], [0.328, 7.123, 9.067], [1.822, 9.13, 13.996], [8.273, 10.053, 12.458], [1.054, 2.688, 11.438], [0.644, 3.569, 8.975], [4.739, 2.2, 7.821], [10.146, 8.079, 6.693], [4.772, 8.794, 7.082], [9.532, 7.586, 11.73], [6.522, 4.073, 8.155], [7.016, 1.912, 6.543], [3.622, 9.763, 9.26], [6.17, 6.789, 8.202], [6.832, 2.824, 11.44], [5.922, 2.996, 7.064], [5.887, 7.631, 6.829], [7.699, 1.816, 10.488], [8.675, 8.676, 7.177], [2.81, 1.796, 13.22], [8.685, 10.321, 7.225], [10.502, 0.787, 9.931], [0.257, 4.085, 6.368], [2.465, 3.141, 6.992], [8.171, 8.425, 12.134], [2.119, 8.528, 7.511], [7.323, 1.287, 8.992], [10.026, 3.853, 7.821], [3.101, 0.407, 6.925], [5.366, 3.873, 5.804], [5.322, 5.849, 11.825], [0.922, 7.451, 7.574], [8.753, 4.502, 15.89], [5.262, 7.361, 12.476], [9.201, 5.213, 8.222], [1.525, 2.748, 12.987], [5.495, 5.525, 10.251], [3.167, 1.871, 7.672], [7.318, 8.254, 6.339], [9.519, 2.698, 23.938], [8.164, 9.702, 25.398], [2.913, 6.198, 25.408], [8.164, 6.197, 25.4], [9.532, 6.196, 23.931], [6.862, 4.445, 25.037], [9.531, 9.699, 23.93], [10.339, 10.568, 15.671], [9.365, 2.871, 21.704], [6.755, 8.486, 20.673], [1.617, 7.947, 25.038], [6.869, 7.948, 25.03], [1.46, 3.979, 20.619], [8.105, 0.962, 23.448], [5.714, 2.7, 25.466], [7.482, 0.835, 18.21], [3.271, 7.898, 21.033], [2.855, 4.44, 23.457], [9.894, 5.421, 15.185], [1.609, 0.95, 25.045], [9.174, 4.447, 19.624], [4.079, 9.718, 21.802], [3.999, 4.303, 19.371], [1.718, 9.161, 20.786], [6.552, 7.887, 14.091], [0.461, 2.698, 25.468], [5.384, 4.445, 23.653], [5.952, 4.338, 19.009], [0.01, 2.783, 19.901], [4.279, 6.198, 23.936], [0.136, 4.445, 23.655], [5.724, 6.203, 25.458], [5.459, 3.907, 16.883], [3.805, 2.583, 21.735], [2.868, 7.95, 23.454], [5.383, 0.952, 23.654], [4.267, 2.699, 23.945], [6.328, 3.891, 20.88], [2.968, 0.795, 21.241], [4.248, 6.239, 21.84], [5.725, 9.696, 25.46], [6.614, 5.228, 12.586], [5.394, 7.949, 23.642], [1.012, 1.117, 20.604], [6.862, 0.951, 25.037], [3.53, 0.615, 19.311], [4.279, 9.7, 23.938], [0.04, 9.874, 20.06], [2.905, 2.701, 25.426], [1.88, 5.021, 18.611], [8.106, 4.439, 23.449], [8.132, 4.379, 21.379], [0.472, 6.201, 25.462], [2.348, 6.298, 20.187], [2.913, 9.701, 25.41], [9.228, 0.858, 19.168], [0.135, 0.952, 23.654], [2.854, 0.962, 23.459], [3.262, 4.509, 21.278], [5.617, 6.545, 15.235], [1.611, 4.445, 25.044], [8.156, 2.7, 25.417], [9.48, 7.973, 19.869], [0.146, 7.948, 23.645], [0.503, 9.365, 18.085], [8.119, 7.95, 23.444], [4.033, 10.033, 17.862], [9.05, 6.256, 18.594], [9.355, 9.59, 21.757], [0.471, 9.695, 25.461], [9.146, 4.205, 12.58], [9.025, 6.222, 21.828], [4.17, 9.841, 13.01], [4.695, 5.336, 16.283], [3.047, 5.486, 16.93], [4.116, 4.412, 14.708], [1.31, 9.279, 16.518], [7.634, 3.674, 12.994], [10.241, 7.038, 13.066], [0.298, 7.885, 15.601], [6.759, 2.497, 18.626], [7.765, 7.82, 17.862], [0.924, 3.334, 18.238], [5.025, 0.892, 16.57], [4.309, 8.342, 19.251], [9.515, 1.554, 15.058], [7.736, 0.897, 16.155], [7.55, 4.208, 14.795], [2.469, 7.866, 11.623], [6.103, 0.494, 15.157], [3.044, 8.29, 13.137], [8.37, 7.988, 21.421], [6.238, 7.759, 18.894], [6.134, 9.802, 18.322], [0.387, 6.166, 18.052], [2.329, 0.246, 16.572], [7.124, 6.131, 19.768], [8.298, 7.405, 14.745], [5.608, 9.191, 15.31], [2.795, 8.388, 16.95], [5.348, 1.49, 13.68], [7.401, 9.954, 13.81]]}, "run_times": ["melt and quench of 2 cells with the learned potential PET-MAD, 64 runs (174 atoms): 3,138 to 5,772 s each on 4 vCPUs (AMD EPYC, Intel Xeon).", "r²SCAN relaxation, 128 runs (174 atoms): 139 to 947 s each on 16 vCPUs (AMD EPYC, Intel Xeon).", "HSE06 single point, 4 runs (174 atoms): 534 to 1,585 s each on 16 vCPUs (AMD EPYC, Intel Xeon)."]}